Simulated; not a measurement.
{"formula": "ZrPdGe", "space_group": "P2_1/m", "property": "orbital make-up of the electronic states", "method": {"name": "r²SCAN, with Löwdin's projections of the states", "program": "our DFT code", "known_error": "In our tests on 61 crystals, our DFT code and VASP agreed within 0.05 eV on a centre and 1 point on a share nine times in ten, but another choice of orbitals often changes a share by 10 to 60% of itself, and typically moves a centre by 0.1 eV, or by 0.3 for an early metal's d and 0.7 for a metal's p."}, "notes": ["Our DFT code projects the states on free atoms' orbitals, made orthogonal by Löwdin's method, and our own script averages over energy, so counts and shares are approximate.", "A shell's centre is the mean energy of the middle 80% of its filled states, over all its element's atoms, and its marks are the means around their 10% and 90% points. Its count includes its share of the bonds, so a formally empty shell has one too.", "Energies are from the Fermi level, and states are counted down to −12 eV, or −17 for Zr 4d, Ge 4s and Ge 4p. A shell may have gaps between its marks, so its centre is a mean and needn't be a level. Weight in a distant band can pull a mark far out, and the centre too.", "Densities of states are of both spins, and are converged to about 5%, except beside narrow peaks and in dips. Those at the Fermi level are averaged over about 0.1 eV, so beside a steep edge they take in its tail.", "The rest of the states lies in shells that aren't named, such as most elements' outer s, or in no orbital, as between the atoms. Most metals' empty p shells aren't projected on, so their neighbours' counts and shares take in part of that weight."], "values": {"filled_shells": {"Zr 4d": {"electrons_per_atom": 3.0, "centre_eV": -2.54, "lower_mark_eV": -6.6, "upper_mark_eV": -0.6}, "Pd 4d": {"electrons_per_atom": 9.2, "centre_eV": -3.89, "lower_mark_eV": -5.4, "upper_mark_eV": -2.0}, "Ge 4s": {"electrons_per_atom": 1.3, "centre_eV": -9.52, "lower_mark_eV": -10.4, "upper_mark_eV": -4.9}, "Ge 4p": {"electrons_per_atom": 3.1, "centre_eV": -3.46, "lower_mark_eV": -5.8, "upper_mark_eV": -1.1}}, "states_at_the_fermi_level_per_eV_per_atom": 0.26, "mean_states_per_eV_per_atom_in_ranges_from_the_fermi_level": {"−1.5 to 0 eV": 0.5, "−0.3 to 0 eV": 0.28, "0 to 0.3 eV": 0.3, "0 to 1.5 eV": 0.56}, "shares_at_the_fermi_level_percent": {"Zr 4d": 62, "Pd 4d": 18, "Ge 4p": 14, "Ge 4s": 1, "the rest": 5}, "states_at_the_fermi_level_per_eV_per_atom_of_its_element": {"Zr 4d": 0.48, "Pd 4d": 0.14, "Ge 4s": 0.007, "Ge 4p": 0.11}}, "structure": {"cell": {"a": 6.722, "b": 3.973, "c": 11.549, "beta": 90.16}, "sites": [["Zr", "2e", 0.0285, 0.25, 0.2073], ["Zr", "2e", 0.5314, 0.25, 0.1223], ["Zr", "2e", 0.6615, 0.25, 0.4212], ["Pd", "2e", 0.0036, 0.25, 0.5904], ["Pd", "2e", 0.1428, 0.25, 0.9591], ["Pd", "2e", 0.6304, 0.25, 0.7052], ["Ge", "2e", 0.2482, 0.25, 0.4147], ["Ge", "2e", 0.2637, 0.25, 0.7497], ["Ge", "2e", 0.7522, 0.25, 0.9161]], "relaxed_in": "r²SCAN", "starting_structure": "a calculated one from the Alexandria database"}, "ground_state": {"method": "r²SCAN", "program": "our DFT code", "energy_above_hull_meV_per_atom": 0, "magnetic_order": "none"}, "notes_on_the_results": {"notes": ["Within 1.5 eV of the Fermi level the density of states, per eV and atom and averaged over about 0.1 eV, is highest (0.80) at −1.10 eV. Within 1.5 eV of the Fermi level it is lowest (0.22) at −0.45 eV."]}, "run_times": {"this_property": ["Our DFT code, r²SCAN single point with density of states (18 atoms, 162 k-points, 1,020-point k-mesh for the density of states): 2.8 min on 16 vCPUs (Intel Xeon)."]}}